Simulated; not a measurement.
{"formula": "YMg2Sb2", "space_group": "P-3m1", "property": "electric field gradients and quadrupole couplings", "method": {"name": "r²SCAN+rVV10", "program": "dft", "known_error": "In our tests on 74 crystals, 83 quadrupole couplings of various elements lay typically 10% from the measured ones, and within 25% four times in five, though small ones can be far off."}, "notes": ["The gradients are for atoms at rest. Vzz is the tensor's principal value of largest size. A coupling is the size of eQVzz/h, for the isotope's tabulated quadrupole moment Q (Stone, IAEA, INDC(NDS)-0833, 2021).", "Spin–orbit coupling is left out, which can move the gradients at and beside Sb. In our tests it moved some heavy elements' by next to nothing, and Bi's in Bi₂Se₃ by over half."], "caution": "Some of these results are doubtful; see the notes after them.", "structure": {"cell": {"a": 4.624, "c": 7.239}, "sites": [["Y", "1a", 0, 0, 0], ["Mg", "2d", "1/3", "2/3", 0.3587], ["Sb", "2d", "1/3", "2/3", 0.7588]], "relaxed_in": "r²SCAN+rVV10", "starting_structure": "a calculated one from the Alexandria database"}, "values": {"sites": {"Y": {"Vzz_1e21_V_per_m2": -0.43, "asymmetry": 0.0}, "Mg": {"Vzz_1e21_V_per_m2": -0.09, "asymmetry": 0.0, "isotope": "25Mg", "quadrupole_coupling_size_MHz": 0.412, "highest_NQR_line_MHz": 0.124}, "Sb": {"Vzz_1e21_V_per_m2": -0.87, "asymmetry": 0.0, "Vzz_axis": "along c (towards a neighbouring Mg)", "isotope": "121Sb", "quadrupole_coupling_size_MHz": 11.4, "highest_NQR_line_MHz": 3.42}}}, "ground_state": {"method": "r²SCAN+rVV10", "program": "dft", "energy_above_hull_meV_per_atom": 68, "magnetic_order": "none"}, "notes_on_the_results": {"notes": ["By Löwdin's projections, Sb's p orbital along the axis of Vzz holds 1.54 electrons, and the two across it 1.53 each on average. These counts move charge from anions to cations, so they compare only between sites with like neighbours, and to about 0.03 electron. In our tests an imbalance of under 0.2 electron followed the gradient poorly.", "At Y and Mg, a coarser mesh of k-points may change the gradient by up to a quarter, or by 0.04 × 10²¹ V/m² where it is small."]}, "run_times": {"this_property": ["r²SCAN+rVV10 single point with electric field gradients, 2 runs (5 atoms): 7 s (1,728 k-points) and 12 s (3,600 k-points) on 16 vCPUs (Intel Xeon).", "r²SCAN+rVV10 single point (5 atoms, 756 k-points): 15 s on 4 vCPUs (Intel Xeon).", "Together these used 6.1 vCPU-minutes."]}}